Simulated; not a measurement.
{"material": "amorphous Si₈₁Zr₁₉ oxynitride with 65% N", "nominal_atomic_percent": {"N": 39.1, "O": 21.05, "Si": 32.28, "Zr": 7.57}, "how_its_cells_were_made": "The learned potential PET-MAD-S 1.6 cooled 6 melts of about 101 atoms (starting temperature 3700 to 4100 K) at 81 to 89 K/ps, with its pressure corrected to DFT's, to 45% of their starting temperature, and then to 300 K in a few ps. VASP, in r²SCAN+rVV10 without spin, then relaxed each glass's atoms and volume at 0 K. Springs kept the hot anions from pairing. So fast a quench leaves more disorder than a real glass has, and the composition may really crystallise or unmix.", "cell": "Number 2 of 6. One cell's values scatter about the glass's.", "atoms_in_the_cell": {"N": 38, "O": 21, "Si": 32, "Zr": 7}, "structure": {"method": "A learned potential's quench, last relaxed in r²SCAN+rVV10 by our DFT code.", "cubic_cell_side_angstrom": 10.589, "positions_angstrom": {"N": [[9.73, 4.41, 7.67], [10.12, 8.74, 5.66], [7.57, 6.77, 1.4], [0.82, 8.87, 9.37], [1.91, 2.4, 5.63], [5.61, 2.58, 5.01], [6.79, 4.06, 0.86], [7.18, 8.08, 4.65], [8.57, 9.29, 2.62], [1.82, 3.38, 8.15], [10.16, 2.22, 1.45], [9.38, 4.68, 2.46], [1.74, 8.14, 4.34], [2.34, 8.75, 6.88], [5.26, 0.11, 6.46], [5.38, 8.6, 0.24], [9.94, 7.19, 3.18], [4.04, 0.57, 4.15], [0.87, 6.4, 6.69], [1.49, 3.98, 0.63], [3.84, 10.55, 1.51], [8.79, 6.36, 5.88], [9.51, 7.18, 8.42], [4.8, 2.49, 7.77], [2.25, 2.1, 2.71], [7.58, 1.77, 7.64], [5.59, 8.67, 2.87], [4.04, 4.45, 9.8], [7.62, 8.62, 7.04], [6.61, 5.12, 4.07], [10.05, 1.88, 7.03], [1.82, 0.52, 7.58], [7.71, 2.65, 3.07], [10.05, 7.82, 0.57], [3.27, 7.71, 1.8], [3.78, 4.55, 6.73], [3.2, 9.84, 9.59], [7.9, 3.84, 5.73]], "O": [[1.12, 6.04, 9.7], [9.53, 10.41, 0.33], [10.32, 2.44, 4.0], [7.66, 8.47, 9.78], [9.15, 4.96, 10.43], [1.59, 5.99, 2.46], [5.0, 8.4, 8.23], [6.8, 0.21, 4.11], [1.17, 0.26, 4.35], [5.15, 2.19, 2.09], [6.2, 6.13, 9.86], [6.17, 6.17, 6.49], [3.77, 6.37, 4.09], [1.3, 9.85, 1.27], [9.51, 1.93, 9.53], [0.69, 4.85, 4.43], [9.19, 10.08, 8.41], [4.68, 5.5, 1.4], [1.91, 1.42, 0.11], [5.77, 0.22, 9.12], [7.54, 1.46, 0.75]], "Si": [[7.07, 9.29, 3.48], [5.51, 0.8, 4.93], [0.09, 7.32, 9.63], [9.38, 3.0, 2.8], [0.12, 9.35, 0.26], [1.14, 7.92, 5.97], [4.46, 8.92, 1.66], [4.87, 9.46, 9.43], [2.59, 7.17, 3.24], [8.95, 7.75, 1.94], [3.57, 3.68, 8.35], [3.84, 1.25, 2.63], [1.27, 1.9, 4.15], [8.5, 8.58, 8.43], [5.46, 4.9, 0.06], [6.95, 3.47, 4.37], [8.53, 8.03, 5.7], [5.91, 1.12, 7.77], [1.35, 2.44, 1.28], [0.05, 5.66, 3.18], [2.0, 9.59, 8.35], [8.8, 3.13, 6.95], [9.04, 1.04, 8.12], [6.67, 7.51, 0.02], [8.21, 5.1, 1.15], [4.78, 3.3, 6.29], [1.21, 2.01, 7.19], [9.83, 6.04, 7.17], [2.58, 10.55, 0.42], [9.12, 1.33, 0.44], [7.36, 5.52, 5.59], [6.69, 2.53, 1.67]], "Zr": [[0.09, 3.99, 9.63], [1.78, 4.64, 6.13], [5.76, 8.15, 6.46], [5.51, 6.56, 3.08], [2.75, 10.52, 5.75], [2.65, 5.63, 0.57], [10.52, 9.2, 3.74]]}}, "density": {"method": "The volume that VASP's r²SCAN+rVV10 gave after the learned potential's quench.", "known_error": "It was 4% from the measured density (root mean square) in 45 oxide glasses and dense films.", "g_per_cm3": 3.36}, "thermal_conductivity": {"method": "Calculated by the harmonic theory of Allen and Feldman, in r²SCAN+rVV10 without spin, by our plane-wave PAW DFT code. That relaxed the cell's atoms again at its volume, to 0.003 eV/Å, and found its force constants by perturbation theory, at 500 eV and Γ. They were interpolated to 4×4×4 wavevectors, with the long-ranged forces of the Born charges. A mode's diffusivity sums its couplings to the others by the heat flux, and we gave that sum's delta function a Gaussian's standard deviation of 1.7 meV, which is four spacings of the lower half of the modes. The modes have Bose–Einstein statistics, and the structure is frozen at every temperature. Anharmonicity, the long free paths of sound waves, any electrons' heat and a film's interfaces are left out.", "known_error": "It usually reads low, and it failed its check on films. For about 55 bulk oxide glasses at room temperature, it gave a median 0.8 of the measured value, and 0.65 to 1.1 for eight in ten. About a quarter of those were measured as diffusivities, which we multiplied by our own heat capacities. For 19 oxide and nitride films the median was 0.8 too, but that range was 0.5 to 1.6, and it predicted the changes between one laboratory's films no better than assuming none. In–Zn and In–Ga–Zn oxides read 0.45 to 0.75, and no oxide of Hf or Zr could be checked. Other temperatures are nearly unchecked, and the cold values can be much lower still, as Si₃N₄'s was at 100 K.", "at_300_k_w_per_m_k": 1.02, "along_x_y_and_z_at_300_k_w_per_m_k": [1.06, 0.984, 1.01], "by_temperature_w_per_m_k": {"100 K": 0.407, "150 K": 0.627, "200 K": 0.795, "250 K": 0.921, "300 K": 1.02, "400 K": 1.14, "500 K": 1.22, "600 K": 1.27}}, "dielectric_response": {"method": "Perturbation theory in r²SCAN+rVV10 by our DFT code, on a shifted 2×2×2 mesh, with the ions' part from the harmonic modes at Γ. One soft mode can dominate that part in a cell.", "known_error": "These weren't themselves checked against measurements. In 356 oxide cells both constants were a median 2% above those of a method in VASP, whose static constant erred by about 25% against measured oxides. That one was 1.6 to 1.8 times too high for five of nine films with much La or Zr, and only 0.4 to 0.6 of the four highest measured constants, those of Nb₂O₅, SrTa₂O₆, LaLuO₃ and a bismuth borate.", "electronic_dielectric_constant": 3.99, "static_dielectric_constant": 11.5, "mean_born_charges_e": {"N": -2.47, "O": -2.11, "Si": 3.32, "Zr": 4.56}}, "run_times": ["r²SCAN+rVV10 relaxation, perturbation theory with a field and Allen–Feldman sums in our DFT code (98 atoms): 382 s on 16 vCPUs (AMD EPYC)."]}